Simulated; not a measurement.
{"formula": "MoN", "space_group": "P6_3/mmc", "property": "dilute substitutional solute", "of": {"solute": "Cr"}, "method": {"name": "r²SCAN supercell, relaxed in a fixed cell and corrected for its strain", "program": "dft", "known_error": "In pure non-magnetic metals, plain r²SCAN missed 22 measured heats of solution by 0.13 eV on average and up to 0.5, 32 changes of volume by 0.6 Å³ and up to 3.8, with transition metals' the worst, and 18 bindings with a vacancy by 0.07 eV and up to 0.2, and all three heats at saturation were 0.3 to 0.7 eV too high; no compound was checked."}, "notes": ["One atom of Cr took the place of one of Mo or N in a supercell of 96 atoms that repeats every 9.9 Å, and the atoms were relaxed in the fixed cell. Each of three unlike sites was calculated.", "No site between the atoms was calculated. Each relaxation kept its starting symmetry, so a lower form with less would have been missed. Zero-point motion and the entropy of vibrations are left out.", "An element's sites are numbered in the order in which the structure lists them."], "caution": "The crystal's structure or ground state is in some doubt; see the notes after the results.", "structure": {"cell": {"a": 2.846, "c": 11.392}, "sites": [["Mo", "2a", 0, 0, 0], ["Mo", "2b", 0, 0, 0.25], ["N", "4f", "1/3", "2/3", 0.1302]], "relaxed_in": "r²SCAN", "starting_structure": "a calculated one from the Materials Project"}, "values": {"replaces": "Mo", "site": ["Mo", "2a", 0, 0, 0], "heat_of_solution_from_its_element_eV": -0.1, "chemical_potential_of_the_replaced_atom_for_that_heat_from_its_element_eV": 0.0, "heat_of_solution_at_saturation_eV": 0.53, "change_of_volume_Å3_per_solute_atom": -1.7, "solute_moment_μB": 2.4}, "ground_state": {"method": "r²SCAN", "program": "dft", "energy_above_hull_meV_per_atom": 47, "magnetic_order": "none"}, "notes_on_the_results": {"notes": ["Its heat of solution on Mo1 is −0.10 eV, counted from antiferromagnetic bcc Cr (space group Im-3m), so dissolving it gives off heat. That is for the growth of the host that favours the solute most, with a chemical potential, counted from the element at 0 K, of 0.00 eV for Mo, in equilibrium with solid Mo₅N₆ (structure by analogy). It would be 0.11 eV on Mo2 and 4.79 eV on N, in the growth that favours each. At saturation the heat on Mo1 is 0.53 eV, with chemical potentials, counted from the elements at 0 K, of −0.63 eV for Cr and 0.00 eV for Mo, in equilibrium with solid CrN from the Materials Project. The higher that is, the less dissolves. The host lies 47 meV per atom above its competing phases, which set the chemical potentials. Its own atoms' are on average that much higher, and one element's may be several times that, which would shift the heats. r²SCAN puts the magnetic metal Cr too low in energy beside many of its compounds, so a heat that is counted from it may be some tenths of an eV too high, above all where the solute loses its moment.", "Relaxing moves the nearest atoms: 6 N by 0.04 Å inwards on average. By the cell's stress and the host's bulk modulus, each atom of Cr would shrink the crystal by 1.7 Å³, or 17% of a mean atom's volume. The Cr has a moment of 2.41 μB. A real solute's may fluctuate or be screened, which this calculation can't show, and its size and heat depend on it.", "The remaining notes are on the crystal's structure and ground state.", "Another structure of this formula, a measured one (COD 1532798) in space group P6_3mc, lies 14 meV per atom below the crystal."]}, "run_times": {"this_property": ["Choice of a supercell: 2 s on 16 vCPUs (Intel Xeon).", "r²SCAN single point, 3 runs (8 atoms, 2,160 k-points): 9 to 11 s each on 4 vCPUs (AMD EPYC), summing to 30 s.", "r²SCAN single point, 6 runs (96 atoms): from 68 s (3×3×3 k-mesh, spin-polarised) to 6.2 min (180 k-points, spin-polarised) on 16 vCPUs, summing to 17 min.", "r²SCAN relaxation in a fixed cell, 8 runs (96 atoms, 3×3×3 k-mesh): from 32 s (4 steps) to 2.4 min (spin-polarised, 5 steps) on 16 vCPUs (AMD EPYC), summing to 11 min.", "Together these used 7.6 vCPU-hours.", "Its runs, timed or not, include those on the perfect crystal, but not any shared ones behind its elements' energies and its competing phases."]}}